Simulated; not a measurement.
{"material": "amorphous Ge₂₀Te₄₉Se₃₁", "family": "selector and phase-change alloys", "design": {"base": "Te", "second": "Ge", "second_percent": 20, "third": "Se", "third_percent": 31, "fourth": null, "fourth_percent": 0}, "nominal_atomic_percent": {"Ge": 20.0, "Se": 31.0, "Te": 49.0}, "method": "One cell of this glass, which learned potentials quenched from the melt and DFT then relaxed. One cell's values scatter about the glass's. The melts were cooled under a load, which was chosen to bring six trial glasses near their measured densities. So fast a quench leaves more disorder than a real glass has, and the composition may really crystallise or unmix. VASP then calculated the cells in r²SCAN+rVV10 at one k-point, without spin. A cell counts as relaxed if no force is over 0.15 eV/Å. A learned potential proposes how the ions follow a strain or a field, and directions in which it slides are pinned. That can leave one cell's modulus a fifth too high. The moduli are Voigt's averages, an upper bound. Neighbours are counted within 0.4 Å of the sum of their covalent radii but not across four-membered rings, and their means are over the atoms. The mean bond length averages each kind of bond's median. The formation energy is from the elements' crystals and molecules, whose runs had their own cutoff and k-meshes, with no correction. The electrons' responses are plain r²SCAN's. The spectrum is of independent electrons on a finer mesh, with the empty bands raised by HSE06's shift. Tauc's line is fitted where α is 100,000 to 400,000 per cm. The index is at 1550 nm, from that spectrum alone. The index leaves out the defects' absorption, below the Tauc gap or under 0.25 eV in r²SCAN. A nearly gapless cell's index can be a fifth from the others'.", "check_against_measurements": {"summary": "Against measurements on chalcogenide films and glasses, this method's mean error, and its root-mean-square error in a change, were: density 3% low and 4% (32 cases, and 1 with no value); Young's modulus 14% low and 20% (32 cases); index 7% high and 11% (18 cases); dielectric constant κ 4% high and 24% (8 cases, and 2 with no value); Tauc gap 22% low and 29% (27 cases). Over amorphous materials of all sorts, they were 1% high and 2% for 50 bond lengths, and 1% high and 13% for 53 coordination numbers. Between like materials the Tauc gap did no better than predicting no change. There were too few cases to judge dielectric constant κ. No formation energy or thermal conductivity was compared.", "properties": {"density": {"bar": "met", "least_change_taken_as_resolved": "10%"}, "Young's modulus": {"bar": "missed, with an error in a change of 20%, against a bar of 13% and 44% for predicting no change", "least_change_taken_as_resolved": "22%"}, "refractive index": {"bar": "missed, with an error in a change of 11%, against a bar of 3.5% and 22% for predicting no change", "least_change_taken_as_resolved": "13%"}, "mean bond length": {"bar": "missed, with an error in a change of 2.7% among films, against a bar of 2% and 22% for predicting no change", "least_change_taken_as_resolved": "4%"}, "mean coordination number": {"bar": "missed, with an error in a change of 13% (15% among films), against a bar of 10% and 69% for predicting no change", "least_change_taken_as_resolved": "17%"}}, "failed": {"Tauc gap, between like materials": "an error in a change of 29%, against a bar of 9% and 24% for predicting no change"}}, "atoms_in_the_cell": {"Ge": 20, "Se": 31, "Te": 49}, "density_g_per_cm3": 5.093, "youngs_modulus_gpa": 18.282, "mean_coordination": 2.48, "mean_bond_length_angstrom": 2.579, "formation_energy_ev_per_atom": -0.018, "bulk_modulus_gpa": 15.315, "shear_modulus_gpa": 7.026, "failures": [], "structure_from_the_learned_potential": {"cubic_cell_side_angstrom": 14.871, "positions_angstrom": {"Ge": [[2.552, 4.938, 11.2], [3.804, 4.659, 14.659], [11.499, 2.481, 3.977], [8.684, 13.656, 6.375], [12.814, 0.842, 13.55], [8.562, 5.153, 8.542], [11.342, 3.848, 0.557], [2.873, 8.598, 10.684], [4.076, 4.961, 3.266], [8.036, 10.245, 14.592], [2.552, 6.672, 0.705], [8.511, 1.519, 3.589], [4.742, 10.32, 12.481], [7.256, 10.409, 7.174], [11.462, 5.059, 11.968], [4.783, 1.714, 2.03], [11.933, 4.384, 7.06], [2.872, 9.825, 0.757], [14.836, 3.462, 11.987], [9.614, 7.033, 1.505]], "Se": [[1.685, 2.861, 10.447], [4.219, 8.013, 12.562], [5.565, 5.133, 1.347], [12.901, 2.515, 5.889], [2.187, 10.982, 2.747], [10.725, 1.867, 14.214], [8.93, 8.046, 14.283], [14.725, 2.17, 13.966], [10.281, 3.516, 8.581], [0.918, 1.52, 4.338], [3.509, 11.568, 14.122], [8.065, 7.905, 3.087], [12.838, 3.511, 10.707], [3.146, 2.441, 0.428], [0.655, 9.114, 11.49], [12.861, 3.554, 2.344], [4.42, 8.103, 1.237], [12.565, 5.358, 14.069], [13.032, 14.026, 0.333], [4.582, 2.799, 4.152], [7.073, 10.718, 12.458], [6.771, 4.347, 7.168], [12.672, 13.711, 5.645], [10.599, 0.401, 3.217], [9.189, 4.741, 1.047], [7.509, 12.581, 8.162], [4.619, 4.613, 12.423], [0.338, 0.376, 8.225], [9.463, 3.538, 4.482], [0.771, 5.595, 12.642], [1.036, 8.406, 0.014]], "Te": [[12.056, 7.488, 2.305], [7.166, 13.347, 1.253], [12.588, 14.538, 11.22], [0.646, 13.757, 11.779], [14.441, 9.287, 9.174], [12.467, 8.511, 13.3], [13.386, 11.396, 2.685], [5.164, 10.404, 5.599], [0.818, 12.655, 8.449], [1.339, 14.551, 2.627], [6.147, 0.82, 8.859], [9.487, 7.466, 7.783], [11.363, 7.48, 10.968], [4.017, 14.335, 9.778], [8.961, 12.18, 4.302], [6.631, 10.631, 1.822], [1.548, 5.287, 2.698], [9.712, 12.32, 14.707], [4.049, 10.828, 10.004], [11.207, 10.148, 1.699], [4.168, 12.937, 6.235], [4.107, 14.1, 2.293], [9.531, 10.045, 5.92], [11.868, 11.173, 12.689], [7.67, 5.777, 10.896], [1.949, 8.127, 6.12], [12.808, 11.563, 9.011], [7.315, 5.881, 4.509], [7.066, 0.668, 5.566], [3.979, 0.239, 12.514], [8.026, 14.322, 12.22], [0.277, 12.747, 14.328], [2.952, 6.496, 9.124], [7.311, 1.723, 1.223], [4.71, 6.74, 5.042], [11.123, 6.24, 5.472], [1.518, 12.24, 5.808], [9.819, 0.498, 10.442], [9.101, 3.884, 12.209], [13.962, 5.473, 8.253], [13.142, 11.176, 5.468], [14.011, 7.149, 5.964], [6.336, 1.647, 12.559], [10.383, 10.815, 10.395], [1.242, 8.647, 3.514], [5.022, 3.378, 8.721], [2.083, 1.217, 6.611], [11.034, 14.165, 7.547], [7.253, 8.742, 9.155]]}}, "structure_relaxed_by_dft": {"cubic_cell_side_angstrom": 14.903, "positions_angstrom": {"Ge": [[2.549, 5.005, 11.262], [3.82, 4.668, 14.709], [11.47, 2.518, 4.0], [8.851, 13.602, 6.331], [12.861, 0.809, 13.6], [8.621, 5.158, 8.497], [11.353, 3.788, 0.529], [2.769, 8.631, 10.674], [4.176, 4.943, 3.253], [7.932, 10.231, 14.548], [2.577, 6.674, 0.685], [8.487, 1.535, 3.586], [4.639, 10.366, 12.497], [7.284, 10.359, 6.974], [11.491, 4.978, 11.986], [4.813, 1.7, 2.011], [11.955, 4.418, 7.055], [2.881, 9.84, 0.787], [14.875, 3.465, 12.053], [9.553, 6.993, 1.38]], "Se": [[1.73, 2.889, 10.543], [4.107, 8.052, 12.563], [5.613, 5.171, 1.301], [12.914, 2.538, 5.894], [2.319, 10.982, 2.824], [10.744, 1.831, 14.19], [8.884, 8.057, 14.202], [14.775, 2.149, 14.014], [10.392, 3.554, 8.65], [1.064, 1.629, 4.561], [3.482, 11.619, 14.197], [7.938, 7.887, 2.86], [12.923, 3.486, 10.695], [3.121, 2.464, 0.479], [0.555, 9.142, 11.523], [12.853, 3.544, 2.348], [4.463, 8.12, 1.188], [12.581, 5.316, 14.094], [12.991, 14.02, 0.364], [4.705, 2.789, 4.142], [6.977, 10.724, 12.406], [7.019, 4.038, 7.045], [12.821, 13.893, 5.656], [10.584, 0.453, 3.18], [9.182, 4.675, 1.007], [7.654, 12.473, 8.079], [4.636, 4.674, 12.478], [0.22, 0.35, 8.448], [9.423, 3.583, 4.483], [0.76, 5.607, 12.74], [1.02, 8.429, 0.159]], "Te": [[12.0, 7.479, 2.177], [7.147, 13.399, 1.188], [12.653, 14.45, 11.301], [0.648, 13.652, 11.956], [14.316, 9.285, 9.245], [12.501, 8.487, 13.237], [13.527, 11.287, 2.682], [5.214, 10.581, 5.373], [0.731, 12.679, 8.578], [1.408, 14.642, 2.917], [6.175, 0.747, 8.848], [9.56, 7.526, 7.808], [11.479, 7.393, 10.909], [4.006, 14.457, 9.821], [9.241, 12.165, 4.251], [6.593, 10.698, 1.787], [1.623, 5.309, 2.743], [9.629, 12.32, 14.653], [3.941, 10.873, 10.008], [11.246, 10.165, 1.657], [4.205, 13.035, 6.269], [4.128, 14.128, 2.417], [9.518, 9.837, 5.721], [11.714, 11.12, 12.724], [7.686, 5.738, 10.854], [1.708, 8.744, 6.555], [12.699, 11.639, 9.006], [7.378, 6.161, 4.726], [7.088, 0.465, 5.467], [4.05, 0.204, 12.642], [8.153, 14.419, 12.492], [0.24, 12.76, 14.522], [2.785, 6.534, 9.119], [7.336, 1.722, 1.198], [4.752, 6.795, 4.956], [11.242, 6.214, 5.36], [1.555, 12.541, 5.861], [9.929, 0.39, 10.547], [9.109, 3.831, 12.162], [14.028, 5.498, 8.224], [13.161, 11.353, 5.394], [14.031, 7.299, 6.011], [6.296, 1.702, 12.623], [10.285, 10.814, 10.395], [1.54, 8.648, 3.817], [5.109, 3.333, 8.521], [2.027, 1.274, 6.931], [11.129, 14.253, 7.594], [7.215, 8.718, 8.987]]}}, "run_times": ["melt and quench on a learned NEP in LAMMPS, and an anneal on PET-MAD-S 1.6, 6 runs (100 atoms): 1,038 to 1,452 s each on 4 vCPUs (AMD EPYC).", "r²SCAN+rVV10 relaxation in VASP, 6 runs (100 atoms): 793 to 1,789 s each on 16 vCPUs (AMD EPYC, Intel Xeon).", "r²SCAN response to a field in VASP, 4 runs (100 atoms): 2,061 to 7,179 s each on 16 vCPUs (AMD EPYC, Intel Xeon).", "r²SCAN+rVV10 elastic constants in VASP, 6 runs (100 atoms): 898 to 1,636 s each on 16 vCPUs (AMD EPYC, Intel Xeon).", "HSE06 levels in VASP, 4 runs (100 atoms): 218 to 324 s each on 16 vCPUs (AMD EPYC).", "r²SCAN optical spectrum in VASP, 4 runs (100 atoms): 491 to 1,853 s each on 16 vCPUs (AMD EPYC).", "r²SCAN+rVV10 force constants in VASP, 3 runs (100 atoms): 580 to 1,165 s each on 16 vCPUs (AMD EPYC, Intel Xeon)."]}